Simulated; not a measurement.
{"fragment": "SiH4", "formula": "SiH4", "covered_by": "Ti*, 24 in the cell, or 17.6 a nm²", "face": "C54-TiSi₂(111)", "about": "Part of a network of reactions for the thermal atomic layer deposition of TiSi2 on itself. The slab was cut from the crystal at rev-vdW-DF2's lattice (a = 4.805, b = 8.267, c = 8.541 Å), and is 6.9 Å thick, with its lowest 42% of atoms held and Si outermost. In rev-vdW-DF2 it had the lowest surface energy of 26 endings of 9 low-index faces that aren't polar, each in its smallest cell, at chemical potentials midway between those of the film's equilibria with its two neighbouring solids. In rev-vdW-DF2's tests of this slab with Cl, CO and an adatom, a finer k-mesh than the energies' moved an energy of adsorption by up to 0.01 eV (1.1%), a wider cell (where the site was the same) by 0.006 eV (0.5%), and more held layers by 0.04 eV (3.5%), where the percentages are of those energies' mean size. The film is taken to be this form of the crystal, though it may grow in another, or be amorphous.", "method": "Plane-wave PAW DFT in our DFT code. rev-vdW-DF2 made the structures and vibrations, from starts that learned potentials proposed, and r²SCAN+rVV10, optB88-vdW and RPBE are single points on those structures. optB88-vdW is close kin to rev-vdW-DF2, so their agreement shows little. RPBE has no dispersion, so it binds large fragments too weakly, to the slab and to each other. A star marks what is adsorbed. Energies are electronic, with no zero-point energy unless they say so. PET-MAD ran with D3 dispersion. The slab is Ti24Si48, with its lowest 30 atoms held, in a cell of 1.36 nm² by 27.5 Å, with a dipole correction. Its k-mesh is 2×2 shifted for structures and 3×3 for energies, which are extrapolated from a Gaussian smearing of 0.2 eV. Each energy had a search for lower electronic states. rev-vdW-DF2's also tested for a magnet, and the other methods have spin only where it found one. In a bond or a structure the slab's atoms are marked (s) and the layer's (l), and z is from the slab's highest atom under the layer alone. Atoms count as bonded within 1.22 times the sum of their covalent radii plus 0.1 Å, and hollows of different stacking aren't told apart. Wavenumbers are with the slab held still, so by the reduced mass the stretch of a bond to one of its atoms is too low, by up to about half where that atom is much the lighter. The layer is held still too, so the stretch of a heavy atom's bond to one of its light atoms can be several times too low. The layer serves as the surface. Its atoms stay near their places in the lowest arrangement found in which all touch the slab, and none of the slab's moves by over about 1.8 Å. Each energy is taken against that layer alone. Whatever the equation names is added to the whole layer. Whether such a layer would form, or last at a process's temperature, isn't tested here.", "the_layer_alone_in_rev-vdW-DF2": {"copies_by_their_bonds": {"Ti to 2 Si": 6, "Ti to 1 Si": 6, "Ti to 4 Si and 2 Ti": 6, "Ti to 3 Si and 1 Ti": 6}, "contacts_of_bonding_length_between_copies": {"Ti–Ti": 78}, "it_rebuilds_the_face": "It moves atoms of the slab by up to about 0.9 Å."}, "known_errors": ["Against 9 binding energies of H, O and small molecules on Ru, Rh and Ir, derived from measurements, the mean absolute error was 0.33 eV (29% of the mean size) in rev-vdW-DF2, 0.49 (43%) in r²SCAN+rVV10, 0.33 (29%) in optB88-vdW and 0.29 (25%) in RPBE. In rev-vdW-DF2, all of them were too strong. RPBE's error is mostly that of NH₃ and two alkanes, which it binds too weakly or not at all. In rev-vdW-DF2, 7 differences between them of over 0.2 eV (0.61 on average) were 25% off, and 100% had the right sign. So rev-vdW-DF2 missed our pass mark (0.2 eV and 25%, with differences under 50% off and 85% right in sign). Trends between faces are barely tested. No measured case had a halogen, a precursor or a large ligand, or was on Mo or a compound.", "That check is of clean faces. Among spectators only two values were checked, water's binding among O on Ru and CO's barrier to burning among O on Rh (with 0.44 of a layer, against the measured 0.5), and the mean absolute error was 0.18 eV (20% of the mean size) in rev-vdW-DF2, 0.33 (37%) in r²SCAN+rVV10, 0.18 (21%) in optB88-vdW and 0.27 (30%) in RPBE. These are too few for a pass.", "A lower arrangement may exist. A fragment that is no step's reactant has seldom had such a start.", "Of 161 random states and tops on covered faces, a search twice as long from another seed found one lower by over 0.1 eV for 29 (18%), by 1.12 eV at most, and only a higher one for 25. It found one for 1 of the 2 that had none.", "In 14 random cases with no spin in the narrower cells, VASP's r²SCAN+rVV10 gave the saddles' heights over their two ends within 0.008 eV of this program's on average (1.0% of their mean size), and 0.04 eV at worst."], "search": "The learned potential PET-MAD relaxed 32 starts, and then 16 changes to the lowest. The starts brought the free molecule down onto the layer, and as that could bond its centre to the surface, 24 more were docked. Another learned potential relaxed the lowest again, with more starts. DFT relaxed 4 of the proposed structures.", "reaction": "SiH4(g) → SiH4*", "its_energy_eV": {"covered": {"rev-vdW-DF2": -0.47, "r²SCAN+rVV10": -0.48, "optB88-vdW": -0.48, "RPBE": -0.05, "range": "0.43 eV, 116% of their mean size (0.01 eV without RPBE)", "signs": "agree"}}, "in_rev-vdW-DF2": {"bonded": "Si to 1 Ti; H to 1 Ti", "bonds_to_the_slab_Å": {"Si1–Ti(l)": [2.75], "H4–Ti(l)": [2.14]}, "own_bonds_Å": {"Si1–H2": 1.53, "Si1–H3": 1.49, "Si1–H4": 1.53, "Si1–H5": 1.49}, "bader_charge_e": -0.18, "bader_charges_e": {"Si1": 2.53, "H2": -0.71, "H3": -0.65, "H4": -0.72, "H5": -0.65}, "work_function_eV": {"the_layer_alone": 3.52, "with_it": 3.28}, "moment_of_the_cell_μB": {"the_layer_alone": 4.54, "with_it": 3.85}, "wavenumbers_cm-1": "30 33 116 145 263 459 691 770 889 920 1054 1865 1893 2168 2181", "structure_Å": "Si1 0.00 0.00 5.15; H2 -1.08 0.76 4.37; H3 0.80 0.94 5.99; H4 0.86 -0.61 4.04; H5 -0.62 -1.07 5.98; Ti(l) -0.28 0.22 2.43"}, "notes": ["So that value says nothing of the layer's effect, and isn't given."], "doubts": ["Some of these results are doubtful; see the notes after them."], "notes_on_the_results": {"doubts": ["SiH4* has a moment in r²SCAN+rVV10 that differs from rev-vdW-DF2's by over 2 μB, so that energy may include the slab's own magnetism.", "In rev-vdW-DF2 2 of 4 starts of SiH4* didn't stay as they were. The lowest of those became SiH3* + H*, 2.38 eV below the given state, which may be short-lived.", "On PET-MAD 30 of 32 starts of SiH4* broke up, so it may split as it lands. Its state is only the lowest that stayed whole."]}, "run_times": ["a search for a fragment's layers with the learned potential PET-MAD (104 atoms): 3,936 s on 16 vCPUs (AMD EPYC).", "anneals by molecular dynamics, and relaxations with a learned potential, and not DFT (96 atoms): 111 s on one shared H100.", "relaxations with a learned potential, and not DFT, 2 runs (96 to 101 atoms): 1 to 6 s each on one shared H100.", "rev-vdW-DF2 relaxation of a slab in our DFT code, 8 runs (96 to 101 atoms): 233 to 1,455 s each on 16 vCPUs (AMD EPYC, Intel Xeon).", "rev-vdW-DF2 single point on a slab in our DFT code, with a search for lower electronic states, 3 runs (96 atoms): 186 to 1,286 s each on 16 vCPUs (AMD EPYC).", "a search for a fragment's poses with the learned potential PET-MAD (101 atoms): 645 s on 16 vCPUs (Intel Xeon).", "r²SCAN+rVV10 single point on a slab in our DFT code, with a search for lower electronic states (96 atoms): 538 s on 16 vCPUs (AMD EPYC).", "optB88-vdW single point on a slab in our DFT code, with a search for lower electronic states (96 atoms): 367 s on 16 vCPUs (AMD EPYC).", "RPBE single point on a slab in our DFT code, with a search for lower electronic states (96 atoms): 251 s on 16 vCPUs (AMD EPYC).", "rev-vdW-DF2 single point on a slab in our DFT code, with a search for lower electronic states (101 atoms): 641 s on 32 vCPUs (AMD EPYC).", "rev-vdW-DF2 force constants of an adsorbate by finite differences in our DFT code (101 atoms): 1,026 s on 16 vCPUs (AMD EPYC).", "r²SCAN+rVV10 single point on a slab in our DFT code, with a search for lower electronic states (101 atoms): 516 s on 32 vCPUs (AMD EPYC).", "optB88-vdW single point on a slab in our DFT code, with a search for lower electronic states (101 atoms): 251 s on 32 vCPUs (AMD EPYC).", "RPBE single point on a slab in our DFT code, with a search for lower electronic states (101 atoms): 541 s on 32 vCPUs (Intel Xeon)."]}